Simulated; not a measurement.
{"formula": "CoFe3V2(PO4)6", "space_group": "P1", "property": "effective masses", "method": {"name": "r²SCAN+U without spin–orbit coupling or phonons, as the bare bands' conductivity masses, averaged over each edge's carriers at 300 K", "program": "The DFT code and BoltzTraP2 26.3.1"}, "notes": ["A carrier's mass is the harmonic mean over directions.", "The distance to the next band is the least at one k-point, among the states within 0.1 eV of the edge.", "A density-of-states mass is that of one band with both spins which would hold as many carriers.", "The moments are held in their order, which a real crystal may have lost at 300 K. Another order, even of nearly the same energy, can halve or double a heavy mass.", "Values are capped at 50 mₑ. A heavier mass is only rough, and the interpolation's noise can make it far too light.", "These masses can depend strongly on the U, and with the same U two codes differed by a quarter in one of our tests. Real carriers in such a crystal may hop as small polarons, which are left out.", "Coordinates of k are in the reciprocal axes of the conventional cell.", "The remaining notes are on the crystal's structure and ground state.", "In our tests on oxides, the gap in r²SCAN with a U missed measured ones by 0.5 eV on average, and was about as often too wide as too narrow.", "r²SCAN+U can choose the wrong magnetic order, or give one to a crystal that really has none.", "With a U, an order of the d orbitals can distort a crystal far more than it really does."], "caution": "Some of these results are doubtful; see the notes after them.", "values": {"electron_mass_mₑ": "over 50", "electron_masses_by_direction_mₑ": {"at 17° from the normal to the ac plane": "over 50", "at 23° from [10−1]": "over 50", "at 16° from c": "over 50"}, "electron_density_of_states_mass_mₑ": 14, "effective_density_of_conduction_states_at_300_K_per_cm3": 1.4e+21, "conduction_bottom_at": "zone-boundary point k = (0.5, 0.5, 0)", "distance_to_the_next_conduction_band_of_its_spin_eV": 0.11, "distance_to_the_conduction_bottom_of_the_other_spin_eV": 0.59, "hole_mass_mₑ": 38, "hole_masses_by_direction_mₑ": {"at 14° from the normal to the ab plane": 23, "at 20° from [1−10]": 44, "at 18° from a": "over 50"}, "hole_density_of_states_mass_mₑ": 13, "effective_density_of_valence_states_at_300_K_per_cm3": 1.1e+21, "valence_top_at": "zone-boundary point k = (0.5, 0, 0.5)", "distance_to_the_next_valence_band_of_its_spin_eV": 0.16, "distance_to_the_valence_top_of_the_other_spin_eV": 0.02}, "structure": {"cell": {"a": 8.272, "b": 8.294, "c": 8.388, "alpha": 61.8, "beta": 61.87, "gamma": 62.32}, "sites": [["Co", "1a", 0, 0, 0], ["Fe", "1a", 0.2907, 0.2926, 0.2952], ["Fe", "1a", 0.5018, 0.5007, 0.4992], ["Fe", "1a", 0.7916, 0.7933, 0.7954], ["V", "1a", 0.1444, 0.1466, 0.1466], ["V", "1a", 0.6469, 0.647, 0.6477], ["P", "1a", 0.0984, 0.695, 0.3968], ["P", "1a", 0.1944, 0.6006, 0.8971], ["P", "1a", 0.3944, 0.0968, 0.6955], ["P", "1a", 0.5985, 0.8978, 0.1949], ["P", "1a", 0.6957, 0.3973, 0.0991], ["P", "1a", 0.8969, 0.1961, 0.6004], ["O", "1a", 0.0409, 0.6452, 0.8203], ["O", "1a", 0.0509, 0.2095, 0.3985], ["O", "1a", 0.0854, 0.8981, 0.2423], ["O", "1a", 0.1408, 0.54, 0.3236], ["O", "1a", 0.1531, 0.754, 0.9725], ["O", "1a", 0.2056, 0.3968, 0.0512], ["O", "1a", 0.2384, 0.0818, 0.8963], ["O", "1a", 0.2535, 0.652, 0.4711], ["O", "1a", 0.3248, 0.1383, 0.5387], ["O", "1a", 0.3946, 0.0514, 0.2073], ["O", "1a", 0.3989, 0.5873, 0.7429], ["O", "1a", 0.4676, 0.254, 0.6537], ["O", "1a", 0.5397, 0.322, 0.142], ["O", "1a", 0.5496, 0.8936, 0.711], ["O", "1a", 0.5848, 0.7434, 0.3958], ["O", "1a", 0.6443, 0.824, 0.0402], ["O", "1a", 0.6526, 0.469, 0.2548], ["O", "1a", 0.7096, 0.5525, 0.8984], ["O", "1a", 0.7426, 0.4003, 0.5848], ["O", "1a", 0.7551, 0.9738, 0.153], ["O", "1a", 0.8193, 0.0418, 0.6439], ["O", "1a", 0.8943, 0.708, 0.5516], ["O", "1a", 0.8995, 0.2433, 0.0843], ["O", "1a", 0.9692, 0.1559, 0.7549]], "relaxed_in": "r²SCAN+U (U = 2.3 eV on Co, 2.5 eV on Fe and 1 eV on V)", "starting_structure": "a calculated one from the Alexandria database"}, "ground_state": {"method": "r²SCAN+U", "program": "dft", "energy_above_hull_meV_per_atom": 69, "magnetic_order": "ferrimagnetic", "kind_of_order_is_decided_in_this_method": false}, "notes_on_the_results": {"notes": ["Electrons, whose edge lies at the zone-boundary point k = (0.5, 0.5, 0): 85 mₑ at 17° from the normal to the ac plane, 180 at 23° from [10−1] and 300 at 16° from c, with a harmonic mean of 140. Their density-of-states mass, that of one band with both spins which would hold as many carriers as all their valleys do, is 14.5 mₑ. At the edge's own wavevector, the next band of its spin lies 0.16 eV higher. Among the states within 0.1 eV of the edge, that vertical distance falls to about 0.11 eV. The other spin's edge lies about 0.59 eV higher.", "Holes, whose edge lies at the zone-boundary point k = (0.5, 0, 0.5): 23.3 mₑ at 14° from the normal to the ab plane, 43.5 at 20° from [1−10] and 83 at 18° from a, with a harmonic mean of 38.5. Their density-of-states mass, that of one band with both spins which would hold as many carriers as all their valleys do, is 12.6 mₑ. At the edge's own wavevector, the next band of its spin lies 0.25 eV lower. Among the states within 0.1 eV of the edge, that vertical distance falls to about 0.16 eV. The other spin's edge lies about 0.02 eV lower.", "The gap of these bands, 1.23 eV, is well under HSE06's, 2.70, but HSE06 can overstate the gaps of such compounds, so either may be the nearer.", "The remaining notes are on the crystal's structure and ground state.", "The crystal's relaxation began in space group R3 with 36 atoms in the primitive cell, and didn't keep that symmetry.", "The magnetic order is undecided, since the lowest states are too close to rank with confidence."], "on_the_method": {"known_error": "We have no test on magnets or on bands as narrow as its electrons' and holes', whose masses depend strongly on the functional and the U, and whose real carriers often hop as small polarons."}}, "run_times": {"this_property": ["r²SCAN+U single point with band energies, 4 runs (36 atoms, 144 k-points, spin-polarised): from 2.5 min (bands at 63 k-points) to 6.3 min (bands at 320 k-points) on 16 vCPUs (AMD EPYC), summing to 18 min.", "BoltzTraP2, band interpolation and Boltzmann transport (36 atoms, 8 bands, 135 irreducible k-points): 3 s on 4 vCPUs (AMD EPYC).", "Together these used 4.7 vCPU-hours."]}}